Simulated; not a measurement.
{"formula": "Nb3S4", "space_group": "P6_3/m", "property": "surface energy and work function", "of": {"face": "(1 1 -2 0)", "termination": "half a plane of S, with Nb at 0.68 Å beneath it as cut"}, "method": {"name": "r²SCAN on a slab", "program": "dft", "known_error": "In our r²SCAN tests, work functions were 0.2 eV too low on average and up to 0.7 (37 faces of 16 crystals), and five elements' mean surface energies within 21% of measurement; compounds' are untested."}, "notes": ["The surface stress is rough: in our test on one face of a metal, it went from 0.8 to 1.9 N/m with the mesh and the thickness.", "The cut leaves half of one plane on each side, and a face that ends in a whole plane can have very different values.", "The cut breaks 14.1 Nb–S (2.49 to 2.64 Å) and 3.5 Nb–Nb (2.87 Å) bonds per nm², for the two new faces together.", "The slab is bare and stoichiometric. A learned potential (PET-OMat) chose its cut and starting positions, from which r²SCAN relaxed it. A reconstruction may have been missed, and no other thickness was tried."], "caution": "Some of these results are doubtful; see the notes after them.", "values": {"surface_energy_J_per_m2": 0.92, "work_function_eV": 4.72, "tensile_surface_stress_averaged_over_directions_N_per_m": 1.7, "outer_atoms_move_out_from_slab_middle_A": {"S": 0.07}}, "structure": {"cell": {"a": 9.648, "c": 3.385}, "sites": [["Nb", "6h", 0.4852, 0.1117, 0.25], ["S", "2c", "1/3", "2/3", 0.25], ["S", "6h", 0.3461, 0.2882, 0.25]], "relaxed_in": "r²SCAN", "starting_structure": "a calculated one from the Materials Project", "slab": {"atoms": 42, "thickness_A": 14.5, "surface_cell": {"a": 3.39, "b": 16.71, "gamma": 90.0}}}, "ground_state": {"method": "r²SCAN", "program": "dft", "energy_above_hull_meV_per_atom": 0, "magnetic_order": "none"}, "notes_on_the_results": {"notes": ["Relaxing moves S atoms by up to 1.1 Å, so the values are of a face that has rearranged, and may no longer end as it was cut.", "Another cut of this face gives 0.92 J/m², as the mean of its two sides."]}, "run_times": {"this_property": ["The learned potential PET-OMat, first guess at the structure, which DFT may not use (14 atoms): 8 s on 4 vCPUs (AMD EPYC).", "The learned potential PET-OMat, screening and relaxations of candidate slabs, 3 runs (at most 112 atoms): from 2.5 min (1 face) to 7.2 min (11 faces) on 16 vCPUs (AMD EPYC), summing to 14 min.", "r²SCAN relaxation in a fixed cell (28 atoms, 44 k-points, cell with vacuum, 7 steps): 19 s on one H100 GPU.", "r²SCAN relaxation in a fixed cell, 3 runs (cell with vacuum): from 3.9 min (42 atoms, 33 k-points, 6 steps) to 12 min (56 atoms, 22 k-points, 6 steps) on 16 vCPUs (AMD EPYC), summing to 20 min.", "r²SCAN single point, 2 runs: 57 s (14 atoms, 768 k-points) and 4.5 min (28 atoms, 96 k-points, cell with vacuum) on 4 vCPUs (Intel Xeon 6975P-C).", "r²SCAN single point, 5 runs: from 8 s (14 atoms, 1,008 k-points) to 5.4 min (56 atoms, 48 k-points, cell with vacuum) on 16 vCPUs, summing to 12 min.", "Together these used 13 vCPU-hours and 19 s of an H100.", "These runs were for 4 cuts of its faces together."]}}